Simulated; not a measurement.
{"formula": "WNi", "space_group": "P2_1/m", "property": "optical response and colour of a metal", "method": {"name": "r²SCAN", "program": "dft", "known_error": "In our tests on 21 metals, its reflectance near 633 nm missed the measured one by 4 percentage points in the median, but by 19 to 28 in copper, TiN and AuAl₂, and in an earlier test by 38 in VN."}, "notes": ["The spectrum is that of independent particles, without local fields or spin–orbit coupling. The free electrons' damping isn't calculated, but taken as 0.1 eV. The transitions between bands are smeared by 0.1 eV, and their lifetimes, which would smooth peaks and dips, are left out.", "A reflectance is a flat surface's at normal incidence, and the colour is that of its mirror reflection in daylight. They and ε are means over polarisations. The film is free-standing and has that mean ε, and the sunlight is AM1.5G. The sphere is far smaller than the wavelength, and a value for a range is a mean over photon energy.", "The lowest plasmon is taken as the first energy at which ε₁ rises through zero with an ε₂ under 2, or under 5 if that zero is sharp."], "values": {"unscreened_plasma_energy_of_free_electrons_eV": 5.43, "least_unscreened_plasma_energy_over_polarisations_eV": 3.79, "polarisation_of_plasmon_and_onset": "in the direction in which the crystal conducts best", "lowest_plasmon_eV": null, "interband_onset_eV": null, "reflectance_percent": {"450 nm": 56, "550 nm": 58, "633 nm": 56, "650 nm": 56}, "permittivity_at_633_nm": {"ε1": 4.3, "ε2": 25}, "interband_ε2": {"0.5 eV": 75, "0.75 eV": 62, "1 eV": 45, "1.25 eV": 37, "1.5 eV": 29, "2 eV": 25, "3 eV": 22, "5 eV": 14}, "colour_CIELAB": {"L*": 80, "a*": -1, "b*": 1, "C*": 2}, "sunlight_absorbed_by_an_opaque_piece_percent": 37, "daylight_through_a_10_nm_film_percent": 16, "width_of_hyperbolic_range_eV": 0.0, "absorption_of_a_small_sphere_in_water_um2_per_um3": {"400 to 700 nm": 10, "700 to 1350 nm": 4.0}, "mean_interband_ε2_from_800_to_2500_nm": 48}, "structure": {"cell": {"a": 2.603, "b": 4.189, "c": 4.824, "beta": 96.98}, "sites": [["W", "2e", 0.1054, 0.25, 0.3356], ["Ni", "2e", 0.4908, 0.25, 0.863]], "relaxed_in": "r²SCAN", "starting_structure": "a calculated one from the Alexandria database"}, "ground_state": {"method": "r²SCAN", "program": "dft", "energy_above_hull_meV_per_atom": 107, "magnetic_order": "none"}, "notes_on_the_results": {"notes": ["The free electrons' plasma energy is 5.43 eV (6.9 at 3° from a, 5.1 along b and 3.8 nearly perpendicular to the ab plane). The plasmon is given for light polarised in the direction in which the crystal conducts best. That polarisation's ε₁ first rises through zero at 1.99 eV, but with an ε₂ of 27 that is too damped to count as a plasmon. That polarisation has no plasmon up to 24 eV.", "For light polarised in the direction in which the crystal conducts best, the ε₂ of the transitions between bands is already over 1 at 0.3 eV, the lowest energy that is looked at, so no onset is given.", "At 633 nm, by axis, ε is −0.65 + 27i perpendicular to the bc plane, 1.5 + 23i along b and 12 + 26i along c. Depending on the polarisation, the reflectance runs from 53 to 59%, a contrast of 5 points by the unrounded values.", "The absorption of a small sphere of it in water has no strong, clear peak between 0.5 and 5 eV, but rises to 39 μm² per μm³ by 5 eV. The sphere's plasmon needs ε₁ near −3.5 and a small ε₂.", "From 0.75 eV to 4.26 eV, ε₁ is negative for one polarisation and positive for another. But to count as hyperbolic it has to be larger in size than ε₂ in both, and no such range is 0.05 eV wide. Within that stretch it comes nearest at 1.66 eV, where ε is −7.6 + 25i at 3° from a and 8.0 + 27i nearly perpendicular to the ab plane."]}, "run_times": {"this_property": ["r²SCAN single point with independent-particle optics (4 atoms, 1,092 k-points, 546-point k-mesh for the optics, 72 bands, k·p interpolation between the k-points): 1.7 min on 4 vCPUs (Intel Xeon)."]}}